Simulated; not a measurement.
{"formula": "KPb2NpBr8", "space_group": "P2/m", "property": "magnetic ground state among collinear orders", "method": {"name": "r²SCAN+rVV10", "program": "dft", "known_error": "On compounds of Ce, Yb and the actinides in our tests, it told rightly whether a magnet has a net moment or is an antiferromagnet in 29 of 41, and gave moments to 30 of 43 that have no magnetic order."}, "notes": ["The moments are spins alone, and a site's is that within a sphere whose radius is about 0.4 of its atom's shortest bond.", "The values with spin–orbit coupling rest on a further run, with no atom moved and the spins started along c. All the others leave it out. A small change in an actinide's spin doesn't show that the coupling matters little.", "A partly filled 5f shell has several states in r²SCAN, and a calculation can end in one that is up to 0.1 eV per atom above the lowest, with another gap and another ranking of the magnetic orders.", "The moments on neptunium are the spins alone, without the orbital moment, which opposes the spin and is usually as large or larger. The real moments on neptunium, and their order, may be quite different, or they may vanish.", "r²SCAN puts the filled 5f levels of neptunium too high and the empty ones too low, so the real gap may be much wider than r²SCAN's, as it was by 1.5 to 2 eV in our tests of three dioxides.", "With spin–orbit coupling a gap in r²SCAN+rVV10 is usually too narrow, so it needn't be nearer the real one than the gap without."], "caution": "Some of these results are doubtful; see the notes after them.", "values": {"magnetic_order": "ferromagnetic", "kind_of_order_is_decided_in_this_method": false, "net_moment_μB_per_formula_unit": 4.0, "magnetisation_T": 0.11, "site_moments_μB": {"Np": 3.75}, "with_spin_orbit": {"sizes_of_spin_moments_μB": {"Np": 3.62}, "net_spin_moment_μB_per_formula_unit": 3.88}, "without_it_on_the_same_k_points": {"sizes_of_spin_moments_μB": {"Np": 3.75}, "net_spin_moment_μB_per_formula_unit": 4.0}, "list_of_orders": [{"order": "spins opposed in all of the Np–Np pairs at 6.88 Å, none at 7.05 Å and all at 9.07 Å", "energy_meV_per_magnetic_atom": -0.3}, {"order": "spins opposed in all of the Np–Np pairs at 6.88 Å, none at 7.05 Å and none at 9.07 Å", "energy_meV_per_magnetic_atom": -0.2}, {"order": "spins opposed in none of the Np–Np pairs at 6.88 Å, none at 7.05 Å and all at 9.07 Å", "energy_meV_per_magnetic_atom": -0.1}, {"order": "parallel spins", "energy_meV_per_magnetic_atom": 0}]}, "structure": {"cell": {"a": 6.882, "b": 9.072, "c": 7.048, "beta": 90.62}, "sites": [["K", "1a", 0, 0, 0], ["Pb", "2l", 0.5, 0.246, 0.5], ["Np", "1b", 0, 0.5, 0], ["Br", "2m", 0.2553, 0, 0.6269], ["Br", "2n", 0.2344, 0.5, 0.6576], ["Br", "4o", 0.2573, 0.2732, 0.1413]], "relaxed_in": "r²SCAN+rVV10", "starting_structure": "a calculated one from the Alexandria database"}, "ground_state": {"method": "r²SCAN+rVV10", "program": "dft", "energy_above_hull_meV_per_atom": 73}, "notes_on_the_results": {"notes": ["By their coarse meshes of k-points, the list's energies can be several meV off.", "The lowest orders that were compared lie within 1 meV per magnetic atom of each other, so in this method the crystal would order only below about 10 K, if at all, unless other pairs of spins couple more strongly.", "The magnetic order is undecided, since the lowest states are too close to rank with confidence. One of them has opposed spins and no net moment, and the values are for another.", "This is the lowest state found from nine collinear starts. The list's distances and energies, per Np, are from rougher runs with fewer k-points, on the structure relaxed from parallel spins. With the full k-points, and relaxed only where that promised a gain, the best other state lies 0.3 meV per Np higher. In the rougher runs, an opposed order at +0.3 meV per Np has a gap in r²SCAN+rVV10 that is 0.05 eV wider than parallel spins'. The list leaves out further states, from +0.3 up."]}}